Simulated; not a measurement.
{"formula": "BaFeSn2F8", "space_group": "P-1", "property": "lattice thermal conductivity", "of": {"temperature_K": 600}, "method": {"name": "the phonons' Boltzmann equation with three-phonon, four-phonon and isotope scattering but none by spins, and wave-like tunnelling between branches, on forces from r²SCAN+U", "program": "The DFT code, phono3py 4.13 and FourPhonon 1.3, with our own scripts for the force constants", "known_error": "In our tests near 300 K, some in PBEsol, crystals that were too anharmonic for this method or had imaginary modes came out at 0.3 to 4 times the measured value."}, "notes": ["The crystal is taken as perfectly ordered, and any mixing of its elements on one kind of site, as in a solid solution, would usually lower the conductivity, and greatly if their masses differ widely.", "The forces are those of the ferromagnetic state that was calculated, at 0 K. Heat that the spins carry is left out, and so is their scattering of phonons. That scattering would lower the lattice's part, above all where the spins are disordered. In our test at 300 K, MnF₂, MnO and MnTe, and NiO and Fe₂O₃ with a U, came out at 0.7 to 1.4 times their measured conductivities, but Cr₂O₃ at 3.4 times.", "An element's sites are numbered in the order in which the structure lists them.", "Wavevectors q are in the reciprocal axes of the conventional cell.", "The values leave out spin–orbit coupling.", "The remaining notes are on the crystal's structure and ground state.", "In our tests on five chlorides and bromides, the gap in r²SCAN with a U was up to 1.5 eV too narrow. We have tested no fluoride, whose gap may be several eV too narrow.", "r²SCAN+U can choose the wrong magnetic order, or give one to a crystal that really has none."], "caution": "Some of these results are doubtful; see the notes after them.", "structure": {"cell": {"a": 4.797, "b": 5.232, "c": 7.884, "alpha": 90.58, "beta": 98.59, "gamma": 89.96}, "sites": [["Ba", "1a", 0, 0, 0], ["Fe", "1b", 0, 0, 0.5], ["Sn", "2i", 0.4357, 0.5241, 0.2642], ["F", "2i", 0.1882, 0.2357, 0.7153], ["F", "2i", 0.186, 0.1522, 0.3196], ["F", "2i", 0.3034, 0.6743, 0.5466], ["F", "2i", 0.435, 0.7513, 0.9097]], "relaxed_in": "r²SCAN+U (U = 2.5 eV on Fe)", "starting_structure": "a calculated one from the Alexandria database"}, "values": {"conductivity_W_per_m_K": null}, "ground_state": {"method": "r²SCAN+U", "program": "dft", "energy_above_hull_meV_per_atom": 80, "magnetic_order": "ferromagnetic", "kind_of_order_is_decided_in_this_method": false}, "notes_on_the_results": {"notes": ["The conductivity isn't settled, since in displacements as large as thermal motion's at 600 K the cubic forces are 32.8% of the harmonic ones, and we trust force constants of the lattice at rest only up to 30%. The fitted force constants give no imaginary phonon.", "Its phonons' widths are on average 30.5% of their frequencies, counting none as over 100%, where we trust this perturbation theory only up to 8%. Without four-phonon scattering, whose calculated rates are unsure once they are so high, the mean width would be 20.3%. The solution itself came to 0.74 W/(m K), as a mean over directions. That and the figures below may be far off, and count as no values. In our tests, crystals that were too anharmonic mostly came out at 0.4 to 0.9 times their measured conductivities, but CuI at 4 times. The force constants were fitted to the forces in 142 randomly displaced supercells, with Born charges found by perturbation theory with PBEsol+U, on the crystal as relaxed in that, with a U of 3.5 eV on Fe.", "By direction, the solution came to 0.72 W/(m K) along a, 0.74 along b and 0.78 along c, and its principal values are 0.60, 0.77 and 0.85. The lowest lies 39° from the normal to b and c.", "The heat capacity is 2.48 MJ/(m³ K). In displacements as large as classical thermal motion's, the cubic forces are 33% of the harmonic ones. The strongest bonds set that figure, which says little of a loosely held atom. Over all the modes, most of which carry little heat, the phonons' widths are on average 30.5% of their frequencies, and would be 20.3% without four-phonon scattering. Four-phonon collisions make 29% of the scattering of those that carry the heat.", "Half of the heat is carried by phonons below 44 cm⁻¹, and nine tenths below 358, in a spectrum that reaches 515. Half is carried by free paths of over 0.80 nm, in modes that hold 1.4% of the heat capacity. Half is carried by phonons that are faster than 1.9 km/s, and half by those that live longer than 0.50 ps. These medians follow whichever modes still carry the heat, so more scattering can raise them.", "By frequency, in steps of 50 cm⁻¹ from zero, the shares of the heat are 52, 15, 7, 5, 5, 2, 3, 4 and 4%, with 3% above 450. By branch, counted from the lowest at each wavevector, the first 6 carry 19, 23, 16, 3, 2 and 2%, and the other 30 together 36%.", "These are the 8 modes with the largest shares of the heat on this mesh of 693 wavevectors, each with its number of equivalent wavevectors, its frequency, speed and lifetime, and their joint share: branch 3 at q = (0, 0, 1/7), ×2, 27 cm⁻¹, 4.3 km/s, 4.3 ps, 3.9%; branch 2 at q = (0, 1/9, 0), ×2, 20 cm⁻¹, 3.1 km/s, 4.3 ps, 2.6%; branch 2 at q = (1/11, 0, 0), ×2, 18 cm⁻¹, 3.0 km/s, 5.2 ps, 2.4%; branch 3 at q = (0, 1/9, 0), ×2, 23 cm⁻¹, 3.8 km/s, 2.7 ps, 2.4%; branch 1 at q = (0, 0, 1/7), ×2, 11 cm⁻¹, 1.9 km/s, 9.1 ps, 1.7%; branch 2 at q = (1/11, 0, −1/7), ×2, 21 cm⁻¹, 2.7 km/s, 4.2 ps, 1.5%; branch 3 at q = (1/11, 0, 0), ×2, 20 cm⁻¹, 3.4 km/s, 2.4 ps, 1.5%; branch 2 at q = (0, 0, 1/7), ×2, 13 cm⁻¹, 2.1 km/s, 6.2 ps, 1.4%. The modes nearest Γ also stand for the longer waves that the mesh misses, so their shares, and those of the lowest frequencies, depend on the mesh. The four-phonon rates are sampled at random, so the lifetime and share of a mode that is scattered mostly that way can be far off.", "It would be 13% higher without four-phonon scattering, the same with one isotope of each element, and the same by relaxation times. Tunnelling between modes gives 72% of it, or 0.53 W/(m K), which is left out of the shares of the heat above. Our own correction for the longest sound waves, which phono3py's mesh samples poorly, gives 4% of the conductivity. In grains of 100 nm, whose walls scatter every phonon, it is 0.73 W/(m K), or 99% as much. That includes 0.53 W/(m K) of tunnelling, which was calculated again with the walls' scattering added to the modes' widths. Of the heat in those grains, tunnelling aside, half is carried below 49 cm⁻¹ and nine tenths below 367, and the lowest three branches carry 55%. With tunnelling, the conductivity within such a grain is 0.71 W/(m K) along a, 0.73 along b and 0.77 along c. Tunnelling isn't calculated again for the mean values without four-phonon scattering and with one isotope of each element, but is held at 0.53 W/(m K).", "By the fitted force constants, the lowest optical mode at Γ is 58 cm⁻¹, with 94% of its kinetic energy on F (45% on F2 and 20% on F1); and the lowest mode of the waves that double the cell, at q = (1/2, 1/2, 1/2), is 34 cm⁻¹, with 53% of its kinetic energy on Ba, 26% on Sn and 21% on F (12% on F4). Under 40 cm⁻¹ the fit can be off by tens of cm⁻¹, and can hide a weak instability. A mode can be low because its atoms are heavy, so these shares needn't show which atom is held most loosely.", "At 600 K its phonons are strongly damped. Heat then also shifts their frequencies, which is left out, and can change the value by a third or more.", "A separate calculation of its harmonic spectrum, by frozen waves, found no imaginary mode at its own wavevectors.", "The remaining notes are on the crystal's structure and ground state.", "The magnetic order is undecided, since the lowest states are too close to rank with confidence.", "The gap depends on the order: in r²SCAN+U and on the same k-points, another state, with opposed spins and no net moment, has a gap that is 0.07 eV wider."]}, "run_times": {"this_property": ["Drawing of randomly displaced supercells: 2 s on 4 vCPUs (AMD EPYC).", "r²SCAN+U single point, 134 runs (spin-polarised): from 14 s (48 atoms, 4 k-points) to 60 s (60 atoms, 2×2×2 k-mesh) on 16 vCPUs (AMD EPYC), summing to 66 min.", "r²SCAN+U single point, 12 runs (36 atoms, 6 k-points, spin-polarised): 39 to 54 s each on 4 vCPUs (AMD EPYC), summing to 9.5 min.", "PBEsol+U single point, 4 runs (12 atoms, spin-polarised): from 8 s (24 k-points, light settings) to 18 s (48 k-points) on 4 vCPUs (AMD EPYC), summing to 51 s.", "PBEsol+U single point (12 atoms, 192 k-points, spin-polarised): 15 s on 16 vCPUs (AMD EPYC).", "PBEsol+U search for the lowest filling of the orbitals, 2 runs (12 atoms, 12 k-points, spin-polarised, light settings): 8 s each on 4 vCPUs (AMD EPYC).", "PBEsol+U relaxation (12 atoms, 48 k-points, spin-polarised, 8 steps): 25 s on 16 vCPUs (AMD EPYC).", "PBEsol+U single point with band energies, 3 runs (12 atoms, 192 k-points, spin-polarised): from 17 s (bands at 15 k-points) to 30 s (bands at 187 k-points) on 16 vCPUs (AMD EPYC), summing to 67 s.", "PBEsol+U DFPT permittivity and Born charges with their ground state (12 atoms, 80 k-points, further k-points of its own for the field's response, spin-polarised): 1.7 min on 16 vCPUs (AMD EPYC).", "phono3py and FourPhonon, phonon Boltzmann transport with three-phonon scattering and randomly sampled four-phonon processes, after a fit of force constants to given forces (12 atoms, 693 three-phonon q-points): 6.6 min on 16 vCPUs (AMD EPYC).", "Together these used 21 vCPU-hours."]}}